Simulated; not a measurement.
{"formula": "Ta2V4W5", "space_group": "P-1", "property": "electric field gradients and quadrupole couplings", "method": {"name": "r²SCAN", "program": "dft", "known_error": "In our tests on 74 crystals, 83 quadrupole couplings of various elements lay typically 10% from the measured ones, and within 25% four times in five, though small ones can be far off."}, "notes": ["The gradients are for atoms at rest. Vzz is the tensor's principal value of largest size. A coupling is the size of eQVzz/h, for the isotope's tabulated quadrupole moment Q (Stone, IAEA, INDC(NDS)-0833, 2021). A site's number counts its element's sites in the structure's order.", "Spin–orbit coupling is left out, which can move the gradients at and beside Ta and W. In our tests it moved some heavy elements' by next to nothing, and Bi's in Bi₂Se₃ by over half.", "We haven't compared a gradient at W1, W2 and W3 with measurement, so the known error doesn't cover it."], "caution": "Some of these results are doubtful; see the notes after them.", "values": {"sites": {"Ta": {"Vzz_1e21_V_per_m2": -9.21, "asymmetry": 0.56, "isotope": "181Ta", "quadrupole_coupling_size_MHz": 706, "highest_NQR_line_MHz": 146}, "V1": {"Vzz_1e21_V_per_m2": 1.28, "asymmetry": 0.57, "Vzz_axis": "towards a neighbouring V", "isotope": "51V", "quadrupole_coupling_size_MHz": 1.61, "highest_NQR_line_MHz": 0.334}, "V2": {"Vzz_1e21_V_per_m2": -1.26, "asymmetry": 0.15, "Vzz_axis": "at 33° to its shortest bond (to W)", "isotope": "51V", "quadrupole_coupling_size_MHz": 1.59, "highest_NQR_line_MHz": 0.339}, "W1": {"Vzz_1e21_V_per_m2": 3.64, "asymmetry": 0.72}, "W2": {"Vzz_1e21_V_per_m2": -6.2, "asymmetry": 0.78}, "W3": {"Vzz_1e21_V_per_m2": 4.37, "asymmetry": 0.89}}}, "structure": {"cell": {"a": 2.756, "b": 6.699, "c": 9.275, "alpha": 91.81, "beta": 95.61, "gamma": 97.9}, "sites": [["Ta", "2i", 0.0916, 0.806, 0.4547], ["V", "2i", 0.1856, 0.6349, 0.9112], ["V", "2i", 0.284, 0.4521, 0.3539], ["W", "1a", 0, 0, 0], ["W", "2i", 0.3711, 0.2826, 0.8237], ["W", "2i", 0.4559, 0.0961, 0.2673]], "relaxed_in": "r²SCAN", "starting_structure": "a calculated one from the Alexandria database"}, "ground_state": {"method": "r²SCAN", "program": "dft", "energy_above_hull_meV_per_atom": 93, "magnetic_order": "none"}, "notes_on_the_results": {"notes": ["At V2, a coarser mesh of k-points changes the gradient by 6%.", "By Löwdin's projections, V1's d orbitals hold 3.93 electrons, and dxy + dx²−y² − (dxz + dyz)/2 − dz² is +0.09, with z along the axis of Vzz; V2's d orbitals hold 3.94 electrons, and dxy + dx²−y² − (dxz + dyz)/2 − dz² is −0.12, with z along the axis of Vzz. These counts move charge from anions to cations, so they compare only between sites with like neighbours, and to about 0.03 electron. A positive imbalance makes Vzz more positive, but uneven p orbitals, which aren't counted, often outweigh it.", "At Ta, W1, W2 and W3, a coarser mesh of k-points may change the gradient by up to a quarter, or by 0.04 × 10²¹ V/m² where it is small.", "Where the asymmetry is near 1, Vzz's sign and axis say little."]}, "run_times": {"this_property": ["r²SCAN single point with electric field gradients, 2 runs (11 atoms): 20 s (576 k-points) and 46 s (1,260 k-points) on 16 vCPUs (AMD EPYC).", "r²SCAN single point (11 atoms, 576 k-points): 29 s on 16 vCPUs (AMD EPYC).", "Together these used 25 vCPU-minutes."]}}